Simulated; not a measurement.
{"formula": "Y2C", "space_group": "R-3m", "property": "relaxed structure and ground state", "method": {"name": "r²SCAN", "program": "dft", "in_general": "The crystal is relaxed with density functional theory in a plane-wave PAW code, using r²SCAN, a meta-GGA functional, with spin. DFT starts from a learned potential's guess (PET-MAD or PET-OMat) where that lies near the starting structure, and from the starting structure too where the guess goes far. A few collinear magnetic orders are tried wherever a moment survives, and the relaxation keeps the starting symmetry unless such an order lowers it. All this is at 0 K, for perfectly ordered crystals, without zero-point energy, spin–orbit coupling, a Hubbard U or long-range dispersion forces."}, "structure": {"cell": {"a": 3.619, "c": 18.397}, "sites": [["Y", "6c", 0, 0, 0.2604], ["C", "3a", 0, 0, 0]], "relaxed_in": "r²SCAN", "starting_structure": "a measured one from the Crystallography Open Database", "before_relaxation": {"space_group": "R-3m", "cell": {"a": 3.625, "c": 17.964}, "sites": [["Y", "6c", 0, 0, 0.2579], ["C", "3a", 0, 0, 0]]}}, "values": {"volume_Å3_per_atom": 23.18, "density_g_per_cm3": 4.53, "formation_energy_eV_per_atom": -0.418, "cohesive_energy_eV_per_atom": 5.7, "band_gap_eV": 0.0, "magnetic_order": "ferromagnetic", "net_spin_moment_μB_per_formula_unit": 0.29, "largest_atomic_spin_moment_μB": 0.02}, "measured": ["Measured at an unlisted temperature: a = 3.625 Å and c = 17.964 Å (Maehlen et al., Journal of Alloys and Compounds 351, 151, 2003; COD 1531888). The relaxed volume is 2.1% larger. In the measured cell, the relaxed fractional coordinates put every atom within 0.05 Å of its measured place."], "notes_on_the_results": {"notes": ["Relaxed Y₂C: space group R-3m, 3 atoms in the primitive cell, 23.18 Å³ per atom, 4.53 g/cm³", "Neighbours: Y has 3 C at 2.48 Å and 9 Y (3 at 3.40 and 6 at 3.62 Å). C has 6 Y at 2.48 Å [CY₆ octahedron, angles 86 to 94°].", "The strongest bonds, judged by their lengths, form layers, and the shortest contact between those is Y–Y at 4.03 Å.", "Formation energy: −0.418 eV per atom, from hcp Y (space group P6_3/mmc, ferromagnetic in r²SCAN, unlike the real metal; the moments lower it by about 40 meV per atom) and graphite (space group P6_3/mmc).", "Cohesive energy: 5.70 eV per atom, from free atoms. The elements' own are Y 4.12, C 7.61. The calculated values leave out spin–orbit coupling.", "Magnetism: ferromagnetic, with a net moment of 0.29 μB per formula unit (μ₀M = 0.049 T). It lies between the atoms. DFT often gives a metal weak moments that the real one lacks, so these may not be real.", "This is the lowest state found from seven collinear starts. On the structure relaxed from parallel spins, rougher runs with fewer k-points give the states these energies in meV per Y: parallel, 0; no moments, +15.5. With each relaxed and with the full k-points, the best other state lies 16.4 meV per Y higher. Most of the moment lies outside the spheres of the atoms that count as magnetic, so these energies aren't couplings between those atoms' spins, and aren't counted as such.", "Band gap (r²SCAN): none, so it is a metal. The density of states at the Fermi level, averaged over about 0.1 eV, is 0.41 per eV per atom. Its spin polarisation is 4%, in favour of the minority spin."]}, "run_times": {"this_calculation": ["r²SCAN single point, 10 runs: from 4 s (3 atoms, 196 k-points, spin-polarised) to 19 s (3 atoms, 500 k-points, spin-polarised, light settings) on 4 vCPUs, summing to 80 s.", "r²SCAN relaxation, 2 runs (3 atoms): 4 s (500 k-points, 4 steps) and 9 s (578 k-points, spin-polarised, 6 steps) on 4 vCPUs (AMD EPYC).", "r²SCAN relaxation, 2 runs (3 atoms, 2,916 k-points, 4 steps): 6 s and 8 s (spin-polarised) on 16 vCPUs (AMD EPYC).", "r²SCAN single point with band energies (3 atoms, 2,916 k-points, bands at 300 k-points, spin-polarised): 8 s on 16 vCPUs (AMD EPYC).", "Together these used 12 vCPU-minutes."]}}